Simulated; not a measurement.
{"formula": "Au6InGe2", "space_group": "C2/m", "property": "optical response and colour of a metal", "method": {"name": "r²SCAN", "program": "dft", "known_error": "In our tests on 21 metals, its reflectance near 633 nm missed the measured one by 4 percentage points in the median, but by 19 to 28 in copper, TiN and AuAl₂, and in an earlier test by 38 in VN."}, "notes": ["The spectrum is that of independent particles, without local fields or spin–orbit coupling. The free electrons' damping isn't calculated, but taken as 0.1 eV. The transitions between bands are smeared by 0.1 eV, and their lifetimes, which would smooth peaks and dips, are left out.", "A reflectance is a flat surface's at normal incidence, and the colour is that of its mirror reflection in daylight. They and ε are means over polarisations. The film is free-standing and has that mean ε, and the sunlight is AM1.5G. The sphere is far smaller than the wavelength, and a value for a range is a mean over photon energy.", "r²SCAN puts the filled d bands of Au too high, so any transitions from them begin too low, in a true metal by some tenths of an eV.", "The lowest plasmon is taken as the first energy at which ε₁ rises through zero with an ε₂ under 2, or under 5 if that zero is sharp. The strongest peak of energy loss can lie far higher. Over 8 eV ε₁ often grazes zero, so the plasmon can be many eV wide, and another zero could have counted. Its energy hasn't been tested against measurement."], "caution": "The crystal's structure or ground state is in some doubt; see the notes after the results.", "structure": {"cell": {"a": 10.503, "b": 3.84, "c": 9.368, "beta": 109.52}, "sites": [["Au", "4i", 0.0444, 0, 0.6861], ["Au", "4i", 0.2577, 0, 0.3095], ["Au", "4i", 0.2997, 0, 0.9268], ["In", "2a", 0, 0, 0], ["Ge", "4i", 0.3727, 0, 0.6004]], "relaxed_in": "r²SCAN", "starting_structure": "a calculated one from the Alexandria database"}, "values": {"unscreened_plasma_energy_of_free_electrons_eV": 5.39, "least_unscreened_plasma_energy_over_polarisations_eV": 4.09, "polarisation_of_plasmon_and_onset": "in the direction in which the crystal conducts best", "lowest_plasmon_eV": 11.15, "interband_onset_eV": null, "reflectance_percent": {"450 nm": 72, "550 nm": 75, "633 nm": 76, "650 nm": 76}, "permittivity_at_633_nm": {"ε1": -22, "ε2": 23}, "interband_ε2": {"0.5 eV": 132, "0.75 eV": 87, "1 eV": 60, "1.25 eV": 48, "1.5 eV": 32, "2 eV": 21, "3 eV": 8.5, "5 eV": 4.8}, "plasmonic_quality_−ε1/ε2_at_633_nm": 0.95, "colour_CIELAB": {"L*": 89, "a*": 0, "b*": 2, "C*": 2}, "sunlight_absorbed_by_an_opaque_piece_percent": 25, "daylight_through_a_10_nm_film_percent": 20, "width_of_hyperbolic_range_eV": 0.0, "absorption_of_a_small_sphere_in_water_um2_per_um3": {"400 to 700 nm": 12, "700 to 1350 nm": 2.7}, "mean_interband_ε2_from_800_to_2500_nm": 67}, "ground_state": {"method": "r²SCAN", "program": "dft", "energy_above_hull_meV_per_atom": 77, "magnetic_order": "none"}, "notes_on_the_results": {"notes": ["The free electrons' plasma energy is 5.39 eV (6.3 along b, 5.6 at 8° from a and 4.1 nearly perpendicular to the ab plane). The plasmon is given for light polarised in the direction in which the crystal conducts best. With the transitions between bands, the lowest plasmon lies at 11.15 eV, where that polarisation's ε₁ rises through zero and ε₂, with the free electrons' part, is 1.6.", "For light polarised in the direction in which the crystal conducts best, the ε₂ of the transitions between bands is already over 1 at 0.3 eV, the lowest energy that is looked at, so no onset is given. A clear window, in which it stays under 1 just above the plasmon, is looked for only where the plasmon lies under 5 eV.", "At 633 nm, by axis, ε is −27 + 22i along b, −27 + 20i nearly perpendicular to the bc plane and −11 + 28i at 6° from c. Depending on the polarisation, the reflectance runs from 67 to 81%, a contrast of 14 points.", "The absorption of a small sphere of it in water has no strong, clear peak between 0.5 and 5 eV, but rises to 99 μm² per μm³ by 5 eV. The sphere's plasmon needs ε₁ near −3.5 and a small ε₂.", "The remaining notes are on the crystal's structure and ground state.", "The crystal's relaxation moved far from the starting structure."]}, "run_times": {"this_property": ["r²SCAN single point with independent-particle optics (9 atoms, 384 k-points, 131 bands, k·p interpolation between the k-points): 43 s on 16 vCPUs (AMD EPYC)."]}}